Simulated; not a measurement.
{"formula": "NbMo2", "space_group": "Fmmm", "property": "Bader charges", "method": {"name": "r²SCAN, with Bader's analysis of the density", "program": "our DFT code", "known_error": "In our tests on over 100 crystals, our DFT code's and VASP's mean charges of an element differed by 0.01 e in the median, and by about 0.3 e at most, in perchlorates, where our DFT code's match a calculation with all the electrons."}, "notes": ["A Bader charge is not an oxidation state: in a salt it's usually smaller, and in an alloy it also counts how the atoms share the space.", "Our own script averages the atoms' charges, and gives any maximum of the density on a bond between two like atoms of a non-metal or metalloid to those atoms.", "Electrons between the atoms, as in an electride, count as an atom's unless the density has a maximum there."], "caution": "The crystal's structure or ground state is in some doubt; see the notes after the results.", "structure": {"cell": {"a": 3.193, "b": 4.545, "c": 13.504}, "sites": [["Nb", "4a", 0, 0, 0], ["Mo", "8i", 0, 0, 0.3301]], "relaxed_in": "r²SCAN", "starting_structure": "a calculated one, made by putting other elements into a structure from the Materials Project or the Crystallography Open Database and relaxing it with the learned potential PET-OMat"}, "values": {"mean_charges_e": {"Nb": 0.38, "Mo": -0.19}, "mean_basin_volumes_Å3": {"Nb": 15.5, "Mo": 16.7}}, "ground_state": {"method": "r²SCAN", "program": "our DFT code", "energy_above_hull_meV_per_atom": 45, "magnetic_order": "none"}, "notes_on_the_results": {"notes": ["The remaining notes are on the crystal's structure and ground state.", "The crystal lies 45 meV per atom above another structure of this formula, one from OQMD in space group I4/mmm."]}, "run_times": {"this_property": ["Our DFT code, r²SCAN single point with Bader charges (3 atoms, 4,608 k-points): 20 s on 4 vCPUs (AMD EPYC)."]}}